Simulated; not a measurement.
{"formula": "Tl2CaNb2O7", "space_group": "C2/m", "property": "relaxed structure and formation energy", "method": {"name": "r²SCAN+rVV10", "program": "our DFT code", "known_error": "On layered crystals in our tests, it missed measured formation enthalpies by 0.08 eV per atom and volumes by 1.9% on average. Its competing phases and elements may have used any of our builds. Put on one zero, their energies agreed within 0.13 meV per atom in nine of ten, but about one magnetic run in fifty ended in another state."}, "notes": ["A learned potential took the relaxation's first steps, and DFT finished it. No distortion of lower symmetry was looked for, except any that an order of spins or orbitals brings, so the crystal may be unstable against one.", "The values with spin–orbit coupling rest on a further run, with no atom moved. All the others leave it out. In our tests on six compounds, our DFT code and VASP differed by 0.01 eV per atom on average in the coupling's effect on the formation energy.", "The hull is built from a list of measured and predicted phases of these elements, in the same method. Most of those were relaxed by a learned potential and then loosely by DFT, which in a few left the potential's cell as it was.", "In our tests the cohesive energies of 22 transition metals missed by 0.4 eV per atom on average, and a compound carries its elements' errors in proportion.", "Without spin–orbit coupling, which lowers free atoms of Tl, Pb, Bi and Po, the cohesive energy is too high.", "A label such as O1 counts that element's sites, in the structure's order.", "The formation energy is relative to hcp Tl, fcc Ca, bcc Nb and O₂ molecules.", "Our list of phases has no other structure of this formula, so none was compared.", "The gap in r²SCAN+rVV10 is typically 20 to 30% too narrow, by our tests."], "values": {"formation_energy_eV_per_atom": -2.539, "energy_above_hull_meV_per_atom": 18, "cohesive_energy_eV_per_atom": 5.91, "band_gap_eV": 1.78, "gap_is_direct": false, "least_direct_gap_eV": 2.46, "density_g_per_cm3": 7.06, "volume_Å3_per_atom": 14.64, "magnetic_order": "none", "formation_energy_with_spin_orbit_eV_per_atom": -2.511, "band_gap_with_spin_orbit_eV": 1.77, "least_direct_gap_with_spin_orbit_eV": 2.45, "dimensions_of_bonding": 3, "is_polar": false, "nearest_neighbours_Å": {"Nb–O": 1.87, "Tl–O": 2.57, "Ca–O": 2.66}, "neighbours": {"Tl": "4 O (1 at 2.57, 2 at 2.85 and 1 at 2.93 Å) [TlO₄, with angles of 91, 94, 102 and 156°; 3 more O at 3.14 to 3.17 Å]", "Ca": "12 O at 2.66 to 2.81 Å [CaO₁₂ cuboctahedron]", "Nb": "6 O at 1.87 to 2.05 Å [NbO₆ octahedron, angles 82 to 100°]", "O1": "2 Nb at 2.04 Å (180° apart) and 4 Ca (2 at 2.79 and 2 at 2.81 Å)", "O2": "1 Nb at 1.87 Å and 4 Tl (1 at 2.57, 2 at 2.85 and 1 at 2.93 Å)", "O3": "2 Nb at 1.93 and 2.05 Å (166° apart) and 2 Ca at 2.66 and 2.70 Å"}, "shortest_distances_of_other_pairs_Å": {"Ca–Nb": 3.4, "Tl–Tl": 3.49, "Tl–Nb": 3.57, "Ca–Ca": 3.96, "Nb–Nb": 3.96}, "lowest_mixture_of_other_formulas": [{"formula": "Ca2Nb2O7", "space_group": "P2_1", "share_of_atoms": 0.458, "formation_energy_eV_per_atom": -3.249, "structure_is_from": "the Materials Project"}, {"formula": "TlNbO3", "space_group": "Cc", "share_of_atoms": 0.417, "formation_energy_eV_per_atom": -2.359, "structure_is_from": "the Materials Project"}, {"formula": "Tl2O", "space_group": "R-3m", "share_of_atoms": 0.125, "formation_energy_eV_per_atom": -0.68, "structure_is_from": "the Materials Project"}], "energy_above_that_mixture_meV_per_atom": 18}, "structure": {"cell": {"a": 5.611, "b": 5.578, "c": 11.419, "beta": 100.61}, "sites": [["Tl", "4i", 0.1894, 0, 0.3949], ["Ca", "2a", 0, 0, 0], ["Nb", "4i", 0.4168, 0, 0.818], ["O", "2b", 0, 0.5, 0], ["O", "4i", 0.38, 0, 0.652], ["O", "8j", 0.1931, 0.2536, 0.8385]], "relaxed_in": "r²SCAN+rVV10", "before_relaxation": {"source": "a calculated one from the Alexandria database", "space_group": "C2/m", "cell": {"a": 5.715, "b": 5.668, "c": 11.815, "beta": 100.04}, "sites": [["Tl", "4i", 0.1928, 0, 0.3903], ["Ca", "2a", 0, 0, 0], ["Nb", "4i", 0.4162, 0, 0.8219], ["O", "2b", 0, 0.5, 0], ["O", "4i", 0.3855, 0, 0.6587], ["O", "8j", 0.1969, 0.2542, 0.8415]]}}, "notes_on_the_results": {"notes": ["Through its 4 O, Tl shares edges with 3 Tl, and corners with 6 Tl (Tl–O–Tl 94 to 156°) and 4 Nb. Through its 12 O, Ca shares faces with 4 Ca and 8 Nb, and corners with 4 Ca. Through its 6 O, Nb shares faces with 4 Ca, and corners with 4 Tl and 5 Nb (Nb–O–Nb 166 to 180°).", "No moments survive from a start with parallel spins.", "The band gap is indirect, from the zone-boundary point k = (0.5, 0.5, −0.5) to Γ. The least direct gap lies at the zone-boundary point k = (0, 0, 0.5). Here k is in the reciprocal axes of the conventional cell."]}, "run_times": {"relaxation_and_ground_state": ["The learned potential PET-MAD, first guess at the structure, which DFT may not use (12 atoms): 13 s on 4 vCPUs (Intel Xeon).", "Our DFT code, r²SCAN+rVV10 single point, 2 runs (12 atoms, 48 k-points): 7 s and 15 s (spin-polarised) on 4 vCPUs (Intel Xeon).", "Our DFT code, r²SCAN+rVV10 relaxation, 2 runs (12 atoms): 8 s (48 k-points, 11 steps) and 8 s (256 k-points, 2 steps) on 16 vCPUs (Intel Xeon).", "Our DFT code, r²SCAN+rVV10 single point with band energies (12 atoms, 48 k-points, bands at 103 k-points): 8 s on 16 vCPUs (Intel Xeon).", "Our DFT code, r²SCAN+rVV10 single point with band energies (12 atoms, 48 k-points, bands at 28 k-points): 9 s on 4 vCPUs (Intel Xeon).", "Our DFT code, r²SCAN+rVV10+SOC single point with band energies (12 atoms, 48 k-points, bands at 11 k-points): 8 s on 16 vCPUs (Intel Xeon).", "Together these used 11 vCPU-minutes."]}}